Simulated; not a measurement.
{"material": "amorphous Al₆₈Hf₁₉Si₁₃ oxide", "family": "amorphous high-κ oxides", "design": {"base": "Al", "second": "Hf", "second_percent": 19, "third": "Si", "third_percent": 13, "fourth": null, "fourth_percent": 0, "nitrogen": 0}, "nominal_atomic_percent": {"Al": 25.56, "Hf": 7.14, "O": 62.41, "Si": 4.89}, "method": "One cell of this glass, which learned potentials quenched from the melt and DFT then relaxed. One cell's values scatter about the glass's. Springs kept the hot anions from pairing. So fast a quench leaves more disorder than a real glass has, and the composition may really crystallise or unmix. VASP then calculated the cells in r²SCAN+rVV10 at one k-point, without spin. A cell counts as relaxed if no force is over 0.15 eV/Å. A learned potential proposes how the ions follow a strain or a field, and directions in which it slides are pinned. That can leave one cell's modulus a fifth too high. The moduli are Voigt's averages, an upper bound. Neighbours are counted within 1.32 times the cation's usual distance to its three nearest anions, and their means are over the cations. The mean bond length averages each kind of bond's median. The formation energy is from the elements' crystals and molecules, whose runs had their own cutoff and k-meshes, with no correction. The electrons' responses are plain r²SCAN's. The spectrum is of independent electrons on a finer mesh, with the empty bands raised by HSE06's shift. Tauc's line is fitted where α is 30,000 to 200,000 per cm, and no gap is given where it ends well below the cells' lowest transitions. The index is at 633 nm, from ε∞ in a finite field, with that spectrum's dispersion.", "check_against_measurements": {"summary": "Against measurements on dense films and bulk glasses of oxides and oxynitrides, this method's mean error, and its root-mean-square error in a change, were: density 1% low and 5% (45 cases); Young's modulus 18% low and 21% (29 cases); index 1% high and 3% (34 cases); dielectric constant κ 3% low and 37% (76 cases); Tauc gap 13% low and 23% (31 cases, and 1 with no value). Over amorphous materials of all sorts, they were 1% high and 2% for 50 bond lengths, and 1% high and 13% for 53 coordination numbers. No formation energy or thermal conductivity was compared.", "properties": {"density": {"bar": "met", "least_change_taken_as_resolved": "12%"}, "Young's modulus": {"bar": "missed, with an error in a change of 21% (23% among films), against a bar of 11% and 64% for predicting no change", "least_change_taken_as_resolved": "26%"}, "refractive index": {"bar": "missed, with an error in a change of 4.1% among films, against a bar of 3.5% and 19% for predicting no change", "least_change_taken_as_resolved": "7%"}, "dielectric constant κ": {"bar": "missed, with an error in a change of 37% (45% among films), against a bar of 15% and 90% for predicting no change", "least_change_taken_as_resolved": "57%"}, "Tauc gap": {"bar": "missed, with an error in a change of 23%, against a bar of 9% and 39% for predicting no change", "least_change_taken_as_resolved": "26%"}, "mean bond length": {"bar": "missed, with an error in a change of 2.7% among films, against a bar of 2% and 22% for predicting no change", "least_change_taken_as_resolved": "4%"}, "mean coordination number": {"bar": "missed, with an error in a change of 13% (15% among films), against a bar of 10% and 69% for predicting no change", "least_change_taken_as_resolved": "17%"}}}, "atoms_in_the_cell": {"Al": 26, "Hf": 7, "O": 63, "Si": 5}, "density_g_per_cm3": 4.414, "youngs_modulus_gpa": 125.683, "mean_coordination": 4.763, "mean_bond_length_angstrom": 1.856, "formation_energy_ev_per_atom": -3.249, "static_dielectric_constant": 8.736, "refractive_index": 1.731, "tauc_gap_ev": 5.855, "bulk_modulus_gpa": 87.533, "shear_modulus_gpa": 49.847, "electronic_dielectric_constant": 2.944, "hse06_gap_between_levels_at_gamma_ev": 5.078, "failures": [], "structure_from_the_learned_potential": {"cubic_cell_side_angstrom": 10.553, "positions_angstrom": {"Al": [[3.156, 6.402, 3.934], [0.266, 7.52, 4.095], [4.695, 8.428, 2.844], [1.948, 0.792, 9.031], [9.074, 4.217, 1.032], [6.758, 6.193, 5.942], [8.147, 1.255, 1.742], [3.626, 7.396, 0.016], [3.167, 9.104, 8.261], [3.486, 6.559, 7.075], [5.426, 5.67, 1.854], [7.32, 8.371, 1.167], [2.569, 9.765, 4.223], [5.637, 4.525, 7.818], [9.023, 10.439, 7.753], [9.635, 2.3, 8.814], [3.982, 3.154, 2.814], [1.015, 9.008, 6.604], [1.037, 5.357, 6.167], [9.675, 10.052, 0.373], [9.187, 7.247, 6.789], [4.979, 0.067, 6.191], [8.886, 3.882, 6.285], [3.345, 2.102, 5.213], [0.603, 2.162, 6.437], [6.838, 10.237, 9.784]], "Hf": [[10.389, 7.223, 10.296], [6.58, 3.669, 4.25], [6.109, 8.08, 8.031], [2.459, 3.787, 8.362], [1.917, 5.408, 1.446], [0.803, 1.463, 3.108], [3.405, 0.202, 1.136]], "O": [[7.034, 1.147, 3.075], [8.701, 3.823, 8.149], [5.498, 0.734, 9.777], [9.838, 0.581, 1.864], [0.499, 1.21, 4.97], [3.403, 0.314, 5.365], [5.158, 6.926, 6.537], [8.644, 4.754, 2.695], [0.071, 3.858, 5.98], [1.325, 5.294, 7.883], [1.503, 1.283, 0.215], [1.013, 9.041, 4.808], [3.385, 1.944, 8.897], [5.732, 3.226, 8.924], [3.894, 2.026, 1.452], [4.088, 7.588, 8.885], [7.383, 9.888, 8.145], [9.861, 8.993, 7.098], [6.48, 8.477, 10.1], [6.171, 10.179, 5.049], [4.831, 2.665, 4.434], [0.099, 6.829, 5.764], [8.48, 5.592, 6.356], [9.174, 7.32, 3.496], [2.517, 2.346, 3.689], [3.085, 4.75, 2.958], [7.041, 6.652, 1.786], [2.003, 10.43, 2.638], [10.142, 3.185, 10.283], [4.73, 9.473, 7.467], [1.89, 6.987, 0.121], [2.676, 5.838, 5.568], [5.609, 4.047, 2.439], [9.059, 8.285, 0.845], [4.758, 6.677, 3.123], [4.605, 10.371, 2.923], [8.325, 5.277, 10.379], [10.523, 5.58, 1.003], [6.101, 4.47, 6.124], [7.489, 7.764, 6.566], [9.345, 6.634, 8.529], [4.051, 8.647, 1.193], [0.35, 9.121, 10.048], [2.993, 10.036, 9.771], [8.17, 2.959, 5.034], [9.461, 1.516, 7.118], [3.474, 8.3, 4.158], [6.761, 5.823, 8.381], [6.996, 5.835, 4.221], [3.962, 5.016, 7.92], [2.389, 2.837, 6.471], [0.89, 2.224, 8.345], [2.093, 3.928, 10.433], [2.309, 7.931, 7.192], [9.337, 0.6, 9.426], [6.521, 8.969, 2.714], [0.766, 3.213, 1.961], [4.14, 5.858, 0.668], [1.513, 6.712, 3.131], [7.73, 10.357, 0.729], [1.78, 10.306, 7.584], [5.182, 1.529, 7.088], [8.091, 2.782, 1.098]], "Si": [[5.012, 1.82, 8.678], [8.289, 5.329, 8.809], [8.095, 6.202, 3.053], [1.004, 2.819, 0.409], [6.163, 10.431, 3.478]]}}, "structure_relaxed_by_dft": {"cubic_cell_side_angstrom": 10.525, "positions_angstrom": {"Al": [[3.171, 6.389, 3.948], [0.278, 7.491, 4.058], [4.711, 8.406, 2.853], [1.931, 0.783, 9.02], [9.035, 4.24, 0.897], [6.712, 6.144, 5.956], [8.1, 1.322, 1.628], [3.59, 7.388, 0.01], [3.149, 9.083, 8.217], [3.456, 6.548, 7.063], [5.395, 5.637, 1.861], [7.303, 8.335, 1.171], [2.582, 9.741, 4.206], [5.604, 4.525, 7.856], [8.963, 10.459, 7.701], [9.596, 2.303, 8.856], [3.964, 3.137, 2.827], [1.011, 9.048, 6.564], [0.99, 5.331, 6.164], [9.639, 9.999, 0.359], [9.167, 7.325, 6.726], [5.004, 0.083, 6.183], [8.844, 3.704, 6.363], [3.316, 2.091, 5.216], [0.617, 2.15, 6.45], [6.797, 10.193, 9.755]], "Hf": [[10.307, 7.14, 10.267], [6.563, 3.629, 4.25], [6.089, 8.033, 8.009], [2.428, 3.784, 8.377], [1.926, 5.407, 1.46], [0.788, 1.44, 3.132], [3.418, 0.201, 1.114]], "O": [[7.011, 1.216, 2.996], [8.654, 3.748, 8.199], [5.444, 0.71, 9.809], [9.792, 0.636, 1.821], [0.533, 1.15, 5.013], [3.425, 0.31, 5.353], [5.124, 6.89, 6.502], [8.567, 4.662, 2.596], [0.045, 3.827, 5.975], [1.253, 5.263, 7.888], [1.514, 1.256, 0.231], [1.028, 8.994, 4.775], [3.357, 1.934, 8.892], [5.682, 3.235, 8.973], [3.867, 2.034, 1.455], [4.061, 7.555, 8.842], [7.344, 9.854, 8.109], [9.811, 9.062, 6.969], [6.456, 8.437, 10.075], [6.207, 10.231, 5.024], [4.808, 2.654, 4.457], [0.026, 6.77, 5.7], [8.434, 5.49, 6.635], [9.179, 7.244, 3.436], [2.501, 2.329, 3.697], [3.104, 4.74, 2.975], [7.017, 6.605, 1.78], [2.004, 10.404, 2.635], [10.18, 3.193, 10.282], [4.716, 9.43, 7.423], [1.862, 6.956, 0.099], [2.634, 5.817, 5.572], [5.601, 4.021, 2.453], [9.035, 8.258, 0.875], [4.789, 6.652, 3.155], [4.614, 10.358, 2.904], [8.535, 5.423, 10.174], [10.505, 5.543, 1.069], [6.089, 4.427, 6.156], [7.456, 7.72, 6.49], [9.345, 6.802, 8.431], [4.044, 8.615, 1.206], [0.301, 9.057, 9.973], [2.975, 9.98, 9.737], [8.156, 2.915, 5.012], [9.393, 1.586, 7.096], [3.496, 8.283, 4.164], [6.7, 5.855, 8.402], [7.085, 5.764, 4.27], [3.923, 5.009, 7.913], [2.381, 2.833, 6.481], [0.873, 2.199, 8.338], [2.127, 3.907, 10.442], [2.262, 7.918, 7.163], [9.3, 0.593, 9.384], [6.536, 8.961, 2.712], [0.801, 3.184, 2.01], [4.122, 5.862, 0.679], [1.552, 6.719, 3.117], [7.705, 10.328, 0.71], [1.789, 10.309, 7.548], [5.216, 1.511, 7.132], [8.022, 2.796, 0.841]], "Si": [[4.986, 1.819, 8.712], [8.333, 5.401, 8.553], [8.093, 6.129, 3.015], [1.047, 2.799, 0.465], [6.176, 10.449, 3.445]]}}, "run_times": ["melt and quench on the learned potential PET-MAD-S 1.6 (with VASP's single points, to correct its pressure), 6 runs (101 to 104 atoms): 3,765 to 6,571 s each on 4 vCPUs (AMD EPYC, Intel Xeon).", "r²SCAN+rVV10 relaxation in VASP, 6 runs (101 to 104 atoms): 248 to 556 s each on 16 vCPUs (AMD EPYC).", "r²SCAN response to a field in VASP, 4 runs (101 to 104 atoms): 737 to 932 s each on 16 vCPUs (AMD EPYC, Intel Xeon).", "r²SCAN+rVV10 force constants in VASP, 4 runs (101 to 104 atoms): 593 to 834 s each on 16 vCPUs (AMD EPYC).", "r²SCAN+rVV10 elastic constants in VASP, 6 runs (101 to 104 atoms): 801 to 1,403 s each on 16 vCPUs (AMD EPYC).", "HSE06 levels in VASP, 4 runs (101 to 104 atoms): 109 to 157 s each on 16 vCPUs (AMD EPYC).", "r²SCAN optical spectrum in VASP, 4 runs (101 to 104 atoms): 415 to 581 s each on 16 vCPUs (AMD EPYC)."]}